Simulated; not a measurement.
{"formula": "LiTa2SbO8", "space_group": "Cmmm", "property": "Mössbauer parameters", "of": {"nucleus": "121Sb"}, "method": {"name": "r²SCAN", "program": "dft", "known_error": "In our tests its isomer shifts missed 16 measured ones by 0.5 mm/s on average, and its quadrupole couplings missed 83 measured ones of various elements, three of them Sb's, by 10% in the median."}, "notes": ["The parameters are for atoms at rest. Velocities are for the γ ray of 37.13 keV. The coupling is eQVzz, for the ground level's tabulated quadrupole moment Q of −543 mb (Stone, IAEA, INDC(NDS)-0833, 2021).", "The isomer shift is against InSb, from the density at the nucleus by a straight line that is fitted to the measured shifts of 16 sites. In our tests that line put InSb itself at +0.47 mm/s, and not at zero. How well it ranks similar crystals hasn't been tested.", "Spin–orbit coupling is left out, which can move the gradients at and beside Ta and Sb. In our tests it moved some heavy elements' by next to nothing, and Bi's in Bi₂Se₃ by over half.", "The remaining notes are on the crystal's structure and ground state.", "The gap in r²SCAN is typically 20 to 30% too narrow, by our tests."], "values": {"sites": {"Sb": {"isomer_shift_mm_per_s": 8.68, "quadrupole_coupling_mm_per_s": -5.51, "Vzz_1e21_V_per_m2": 12.6, "asymmetry": 0.06, "Vzz_axis": "along b (towards a neighbouring O)"}}}, "structure": {"cell": {"a": 6.534, "b": 6.709, "c": 6.203}, "sites": [["Li", "2a", 0, 0, 0], ["Ta", "4l", 0, 0.5, 0.2389], ["Sb", "2d", 0, 0, 0.5], ["O", "4i", 0, 0.3128, 0], ["O", "4j", 0, 0.3022, 0.5], ["O", "8o", 0.2035, 0, 0.2689]], "relaxed_in": "r²SCAN", "starting_structure": "a calculated one from the Alexandria database"}, "ground_state": {"method": "r²SCAN", "program": "dft", "energy_above_hull_meV_per_atom": 21, "magnetic_order": "none"}, "notes_on_the_results": {"notes": ["By Löwdin's projections, Sb's valence shell holds 0.96 s and 1.74 p electrons, of which the p orbital along the axis of Vzz holds 0.58 electrons, and the two across it 0.58 each on average. These counts move charge from anions to cations, so they compare only between sites with like neighbours, and to about 0.03 electron. In our tests an imbalance of under 0.2 electron followed the gradient poorly. In a few test crystals an s electron was worth about −19 mm/s of shift, and a p electron +1."]}, "run_times": {"this_property": ["r²SCAN single point with electric field gradients (12 atoms, 256 k-points): 30 s on 4 vCPUs (Intel Xeon).", "r²SCAN single point (12 atoms, 256 k-points): 19 s on 4 vCPUs (Intel Xeon).", "Together these used 3.3 vCPU-minutes."]}}